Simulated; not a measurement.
{"formula": "PaRuAsH", "space_group": "P4/nmm", "property": "optical response and colour of a metal", "method": {"name": "r²SCAN", "program": "dft", "known_error": "In our tests on 21 metals, its reflectance near 633 nm missed the measured one by 4 percentage points in the median, but by 19 to 28 in copper, TiN and AuAl₂, and in an earlier test by 38 in VN."}, "notes": ["The spectrum is that of independent particles, without local fields or spin–orbit coupling. The free electrons' damping isn't calculated, but taken as 0.1 eV. The transitions between bands are smeared by 0.1 eV, and their lifetimes, which would smooth peaks and dips, are left out.", "A reflectance is a flat surface's at normal incidence, and the colour is that of its mirror reflection in daylight. They and ε are means over polarisations. The film is free-standing and has that mean ε, and the sunlight is AM1.5G. The sphere is far smaller than the wavelength, and a value for a range is a mean over photon energy. The dip is the lowest clear local minimum from 390 to 750 nm, and its place is only rough.", "Correlation, which makes the electrons of a narrow f band heavier, is left out, so the real plasma energies are probably lower. r²SCAN misplaces the f levels of Pa, so the transitions from or to them are unreliable.", "The lowest plasmon is taken as the first energy at which ε₁ rises through zero with an ε₂ under 2, or under 5 if that zero is sharp. The strongest peak of energy loss can lie far higher. Over 8 eV ε₁ often grazes zero, so the plasmon can be many eV wide, and another zero could have counted. Its energy hasn't been tested against measurement.", "The remaining notes are on the crystal's structure and ground state.", "Few compounds of Pa have been made, so a missing competing phase is likelier than usual.", "DFT can miss strong correlation in the 5f bands of protactinium, so the real states at the Fermi level may be quite different."], "structure": {"origin_choice": 2, "cell": {"a": 4.119, "c": 6.863}, "sites": [["Pa", "2c", 0.25, 0.25, 0.3258], ["Ru", "2a", 0.75, 0.25, 0], ["As", "2c", 0.25, 0.25, 0.7896], ["H", "2b", 0.75, 0.25, 0.5]], "relaxed_in": "r²SCAN", "starting_structure": "a calculated one from the Alexandria database"}, "values": {"unscreened_plasma_energy_of_free_electrons_eV": 3.41, "least_unscreened_plasma_energy_over_polarisations_eV": 2.86, "polarisation_of_plasmon_and_onset": "across c", "lowest_plasmon_eV": 18.62, "interband_onset_eV": null, "reflectance_percent": {"450 nm": 53, "550 nm": 47, "633 nm": 47, "650 nm": 48}, "permittivity_at_633_nm": {"ε1": 8.9, "ε2": 18}, "dip_in_reflectance": {"wavelength_nm": 570, "reflectance_percent": 46}, "interband_ε2": {"0.5 eV": 26, "0.75 eV": 24, "1 eV": 24, "1.25 eV": 22, "1.5 eV": 23, "2 eV": 18, "3 eV": 20, "5 eV": 11}, "colour_CIELAB": {"L*": 74, "a*": 1, "b*": -5, "C*": 6}, "sunlight_absorbed_by_an_opaque_piece_percent": 49, "daylight_through_a_10_nm_film_percent": 23, "width_of_hyperbolic_range_eV": 0.0, "absorption_of_a_small_sphere_in_water_um2_per_um3": {"400 to 700 nm": 10, "700 to 1350 nm": 4.7}, "mean_interband_ε2_from_800_to_2500_nm": 23}, "ground_state": {"method": "r²SCAN", "program": "dft", "energy_above_hull_meV_per_atom": 0, "magnetic_order": "none"}, "notes_on_the_results": {"notes": ["The free electrons' plasma energy is 3.41 eV (3.6 across c and 2.9 along c). The plasmon is given for light polarised across c, where the crystal conducts best. That polarisation's ε₁ first rises through zero at 0.76 eV, but with an ε₂ of 20 that is too damped to count as a plasmon. The lowest zero that is sharp, or has little loss, is the plasmon at 18.62 eV.", "Up to 8 eV, the mean ε₂ of the transitions between bands has a local peak of 23 at 2.7 eV. For light polarised across c, the ε₂ of the transitions between bands is already over 1 at 0.3 eV, the lowest energy that is looked at, so no onset is given. A clear window, in which it stays under 1 just above the plasmon, is looked for only where the plasmon lies under 5 eV.", "At 633 nm, depending on the polarisation, it reflects 46% across c and 50% along c, a contrast of 4 points.", "The absorption of a small sphere of it in water has no strong, clear peak between 0.5 and 5 eV, but rises to 45 μm² per μm³ by 5 eV. The sphere's plasmon needs ε₁ near −3.5 and a small ε₂.", "From 6.72 eV to 7.47 eV, ε₁ is negative for one polarisation and positive for another, and that is the widest of several such stretches. But to count as hyperbolic it has to be larger in size than ε₂ in both, and no such range is 0.05 eV wide. Within that stretch it comes nearest at 7.24 eV, where ε is 0.89 + 7.7i across c and −2.2 + 8.4i along c."]}, "run_times": {"this_property": ["r²SCAN single point with independent-particle optics (8 atoms, 512 k-points, 118 bands, k·p interpolation between the k-points): 1.8 min on 4 vCPUs (Intel Xeon)."]}}